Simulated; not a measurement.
{"formula": "Cu2O", "space_group": "Cmcm", "property": "electric field gradients and quadrupole couplings", "method": {"name": "r²SCAN", "program": "dft", "known_error": "In our tests on 74 crystals, 83 quadrupole couplings of various elements lay typically 10% from the measured ones, and within 25% four times in five, though small ones can be far off."}, "notes": ["The gradients are for atoms at rest. Vzz is the tensor's principal value of largest size. A coupling is the size of eQVzz/h, for the isotope's tabulated quadrupole moment Q (Stone, IAEA, INDC(NDS)-0833, 2021). A site's number counts its element's sites in the structure's order.", "The remaining notes are on the crystal's structure and ground state.", "r²SCAN binds monovalent Cu in oxides too weakly against divalent Cu and the metal, by about 0.1 eV for each Cu atom in our test against measurement. So it makes Cu₂O unstable against CuO and Cu, though the real one is stable.", "r²SCAN puts Cu's and Ag's filled d levels too high, so such a compound's gap is typically 0.8 to 1.5 eV too narrow, and can close."], "caution": "Some of these results are doubtful; see the notes after them.", "values": {"sites": {"Cu1": {"Vzz_1e21_V_per_m2": -5.84, "asymmetry": 0.15, "Vzz_axis": "towards a neighbouring O", "isotope": "63Cu", "quadrupole_coupling_size_MHz": 31.1, "highest_NQR_line_MHz": 15.6}, "Cu2": {"Vzz_1e21_V_per_m2": -6.3, "asymmetry": 0.23, "Vzz_axis": "along a (towards a neighbouring O)", "isotope": "63Cu", "quadrupole_coupling_size_MHz": 33.5, "highest_NQR_line_MHz": 16.9}, "O": {"Vzz_1e21_V_per_m2": -3.78, "asymmetry": 0.92, "isotope": "17O", "quadrupole_coupling_size_MHz": 2.34, "highest_NQR_line_MHz": 0.627}}}, "structure": {"cell": {"a": 3.692, "b": 7.215, "c": 5.888}, "sites": [["Cu", "4a", 0, 0, 0], ["Cu", "4c", 0, 0.311, 0.25], ["O", "4c", 0, 0.8437, 0.25]], "relaxed_in": "r²SCAN", "starting_structure": "a calculated one from the Open Quantum Materials Database"}, "ground_state": {"method": "r²SCAN", "program": "dft", "energy_above_hull_meV_per_atom": 120, "magnetic_order": "none"}, "notes_on_the_results": {"notes": ["By Löwdin's projections, Cu1's d orbitals hold 9.65 electrons, and dxy + dx²−y² − (dxz + dyz)/2 − dz² is +0.30, with z along the axis of Vzz; Cu2's d orbitals hold 9.69 electrons, and dxy + dx²−y² − (dxz + dyz)/2 − dz² is +0.26, with z along the axis of Vzz. These counts move charge from anions to cations, so they compare only between sites with like neighbours, and to about 0.03 electron. A positive imbalance makes Vzz more positive, but uneven p orbitals, which aren't counted, often outweigh it.", "Where the asymmetry is near 1, Vzz's sign and axis say little.", "The remaining notes are on the crystal's structure and ground state.", "Another structure of this formula, a measured one (COD 9007497) in space group Pn-3m, lies 93 meV per atom below the crystal."]}, "run_times": {"this_property": ["r²SCAN single point with electric field gradients (6 atoms, 480 k-points): 10 s on 4 vCPUs (AMD EPYC).", "r²SCAN single point (6 atoms, 480 k-points): 14 s on 4 vCPUs (AMD EPYC).", "Together these used 96 vCPU-seconds."]}}